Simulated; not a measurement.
{"formula": "Sc3IrAl3Si2", "space_group": "P-62m", "property": "optical response and colour of a metal", "method": {"name": "r²SCAN", "program": "dft", "known_error": "In our tests on 21 metals, its reflectance near 633 nm missed the measured one by 4 percentage points in the median, but by 19 to 28 in copper, TiN and AuAl₂, and in an earlier test by 38 in VN."}, "notes": ["The spectrum is that of independent particles, without local fields or spin–orbit coupling. The free electrons' damping isn't calculated, but taken as 0.1 eV. The transitions between bands are smeared by 0.1 eV, and their lifetimes, which would smooth peaks and dips, are left out.", "A reflectance is a flat surface's at normal incidence, and the colour is that of its mirror reflection in daylight. They and ε are means over polarisations. The film is free-standing and has that mean ε, and the sunlight is AM1.5G. The sphere is far smaller than the wavelength, and a value for a range is a mean over photon energy. The dip is the lowest clear local minimum from 390 to 750 nm, and its place is only rough.", "The lowest plasmon is taken as the first energy at which ε₁ rises through zero with an ε₂ under 2, or under 5 if that zero is sharp. The strongest peak of energy loss can lie far higher. Over 8 eV ε₁ often grazes zero, so the plasmon can be many eV wide, and another zero could have counted. Its energy hasn't been tested against measurement."], "structure": {"cell": {"a": 6.604, "c": 4.063}, "sites": [["Sc", "3f", 0.4179, 0, 0], ["Ir", "1a", 0, 0, 0], ["Al", "3g", 0.7608, 0, 0.5], ["Si", "2d", "1/3", "2/3", 0.5]], "relaxed_in": "r²SCAN", "starting_structure": "a calculated one from the Alexandria database"}, "values": {"unscreened_plasma_energy_of_free_electrons_eV": 2.85, "least_unscreened_plasma_energy_over_polarisations_eV": 2.79, "polarisation_of_plasmon_and_onset": "none, as they are those of the mean ε", "lowest_plasmon_eV": 16.74, "interband_onset_eV": null, "reflectance_percent": {"450 nm": 50, "550 nm": 50, "633 nm": 49, "650 nm": 49}, "permittivity_at_633_nm": {"ε1": 13, "ε2": 21}, "dip_in_reflectance": {"wavelength_nm": 510, "reflectance_percent": 44}, "interband_ε2": {"0.5 eV": 13, "0.75 eV": 7.3, "1 eV": 12, "1.25 eV": 24, "1.5 eV": 20, "2 eV": 22, "3 eV": 18, "5 eV": 9.6}, "colour_CIELAB": {"L*": 76, "a*": 3, "b*": 0, "C*": 3}, "sunlight_absorbed_by_an_opaque_piece_percent": 51, "daylight_through_a_10_nm_film_percent": 22, "width_of_hyperbolic_range_eV": 0.0, "absorption_of_a_small_sphere_in_water_um2_per_um3": {"400 to 700 nm": 10, "700 to 1350 nm": 3.7}, "mean_interband_ε2_from_800_to_2500_nm": 15}, "ground_state": {"method": "r²SCAN", "program": "dft", "energy_above_hull_meV_per_atom": 0, "magnetic_order": "none"}, "notes_on_the_results": {"notes": ["The free electrons' plasma energy is 2.85 eV (2.8 across c and 3.0 along c). The mean ε₁ first rises through zero at 0.63 eV, but with an ε₂ of 11 that is too damped to count as a plasmon. The lowest zero that is sharp, or has little loss, is the plasmon at 16.74 eV.", "Up to 8 eV, the mean ε₂ of the transitions between bands has local peaks of 25 at 1.2 eV, 24 at 2.1 eV and 21 at 2.8 eV. It is already over 1 at 0.3 eV, the lowest energy that is looked at, so no onset is given. A clear window, in which it stays under 1 just above the plasmon, is looked for only where the plasmon lies under 5 eV.", "At 633 nm, depending on the polarisation, it reflects 50% across c and 48% along c, a contrast of 2 points.", "Between 0.5 and 5 eV, a small sphere of it in water absorbs with its most prominent peak at 0.62 eV, where its cross-section for each volume is 5.5 μm² per μm³ and ε is −2.5 + 11i for the polarisation that absorbs most. By 5 eV that cross-section has risen further, to 51. The sphere's plasmon needs ε₁ near −3.5 and a small ε₂.", "From 3.63 eV to 4.05 eV, ε₁ is negative for one polarisation and positive for another, and that is the widest of several such stretches. But to count as hyperbolic it has to be larger in size than ε₂ in both, and no such range is 0.05 eV wide. Within that stretch it comes nearest at 3.85 eV, where ε is −4.7 + 16i across c and 4.6 + 16i along c."]}, "run_times": {"this_property": ["r²SCAN single point with independent-particle optics (9 atoms, 539 k-points, 66 empty bands): 10 min on 4 vCPUs (AMD EPYC)."]}}